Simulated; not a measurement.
{"property": "hyperfine couplings of a paramagnetic defect, as ESR and ENDOR would see them", "host": "Hf₀.₅Zr₀.₅O₂ in hafnia's polar orthorhombic form, with Hf and Zr in alternate (001) planes", "formula": "HfZrO4", "defect": "Al on a site of Zr next to Y on a site of Hf", "symbol": "Al_Zr–Y_Hf", "charge": -1, "spin_S": "1/2", "method": "Every coupling is calculated by DFT, and not measured, in the plane-wave PAW program VASP 6.6.1 (a patched build), with the tensors as in Szász, Hornos, Marsman and Gali (Phys. Rev. B 88, 075202). Each is under its method's name: the screened hybrid HSE06; DD-PBE0, an unscreened hybrid with a share of 1/ε∞ = 0.205 of exact exchange (with ε∞ from r²SCAN in our DFT code); the meta-GGA r²SCAN; or the GGA PBEsol. With less exact exchange a trapped carrier tends to spread further. The cell has 144 sites, on r²SCAN's lattice from our DFT code, with the Γ point alone, a cutoff of 400 eV and the PAW files Al_GW, Hf_sv, O, Y_sv and Zr_sv_GW. The starting structure and the spin came from an earlier search over sites, shapes and spins, in r²SCAN and HSE06 in our DFT code. HSE06 relaxed it at that spin, aiming at forces under 0.05 eV/Å. Each method was then made self-consistent at that one structure and spin, from HSE06's orbitals. The contact term includes VASP's perturbative term for the core's polarisation at O, which VASP finds with a GGA's potential in every method. It leaves out the frozen core's polarisation at Al, Hf, Y and Zr. No quadrupole coupling is given for Hf, as the field gradient there depends too much on the PAW file or on spin–orbit coupling. The calculation is scalar-relativistic, with no spin–orbit coupling, and so has no g shift and no orbital term. It has no vibrations either. Nuclear spins, moments and abundances are from EasySpin's table, after Stone (IAEA INDC(NDS)-0658 and 0650).", "lab_check": "For nuclei other than transition-metal guests' own, the method passed its check against 73 measured couplings of 45 centres: HSE06's median error in a coupling's size was 7%, with 65 within 30%. DD-PBE0's was 7%, r²SCAN's 10% and PBEsol's 19%. HSE06's median error in 16 measured quadrupole couplings' sizes was 8%, and 58 of 71 centres had the point group of their source's model. Signs weren't checked, and many of the measured values were read from abstracts or from others' tables. Another 8 measured centres have no finished calculation.", "known_error": "In tests in HSE06 on a few centres, the largest coupling of the atom with the most spin changed by up to 7% in a cell twice as large (5 centres, in SiC, AlN, Si₃N₄ and HfO₂), by up to 3% with a higher cutoff and finer grids (9 centres), and by under 1% when relaxed further (10). In the first two of those tests, weaker couplings changed by up to 11% and 6%. All of those were at the Γ point. For five more centres in smaller cells of InGaZnO₄, In₂O₃ and ZnO, three of them at a mean-value point, the higher cutoff and finer grids changed none by over 4%. In narrower gaps the spin reaches further, and the errors are larger: for Se⁺ in Si, in PBEsol, 512 sites on a mesh changed the nearest Si's coupling by about 20%, and a weaker one by over a factor of two. Each PAW file was tested on a few small radicals or free ions, against all-electron X2C in PySCF in the same functional, with the coupling's operator by our own code. Each isotope below has VASP's error in a for the worst test with s-like spin, and for the worst with pure p or d spin, whose a comes from polarisation alone, where there was such a test. Those errors are percentages of the all-electron HSE06 value, and a positive one lies on the side away from zero. With p or d spin, much of r²SCAN's and PBEsol's difference from HSE06 in a is this error in the core's treatment, so b and the atoms' spins compare the functionals more fairly. The field gradients weren't tested in that way. Quadrupole couplings of B, Zn, Ga, Ge and In may be somewhat off. Searching 61 defects again, with three times the random moves, found a lower state at 7 of their 183 stable charges (4%).", "definitions": "Couplings are for H = S·A·I, with the state's whole spin S, and include the sign of the isotope's magnetic moment. The isotropic part a is the contact term. The axial part b is half of the dipolar principal value of largest size, so an axial tensor has a + 2b along its axis and a − b across it. At g = 2, 28.0 MHz splits a line by 1 mT. Vzz is the electric field gradient's principal value of largest size, and η is |Vxx − Vyy|/|Vzz|. In the methods other than HSE06, b and Vzz are from the principal values whose axes lie nearest to HSE06's. An atom's spin is the net spin, in electrons, of all the space that is nearer to it than to any other atom, so a vacancy's is shared among its neighbours. The parts by angular momentum are those within its PAW sphere, which misses much of a diffuse orbital and can take in some of a neighbour's. Places are in Å from the defect's middle. They and the axes are in the Cartesian frame of the primitive cell below. A small v is a vacancy.", "notes": ["In the search this charge was never the lowest, at any Fermi level in the gap, so it would be seen only out of equilibrium, as after light or irradiation.", "The quadrupole coupling of Al may be somewhat too small, through its PAW file.", "A small a of Zr is rough, and wasn't used in finding the point group. The couplings were calculated with VASP's fine grid doubled. "], "structure_in_HSE06": {"in_words": "One Y lies on a 7-fold site of Hf, with 7 O at 2.14 to 2.43 Å. One Al lies 0.36 Å from a 7-fold site of Zr, with 6 O at 1.92 to 2.01 Å. Those two atoms are 3.92 Å apart.", "atoms_as_element_x_y_z_spin": ["Y 0.27 -1.35 -1.40 0.00", "Al -0.27 1.35 1.40 -0.01", "O -0.60 0.30 2.97 0.01", "O 0.81 0.00 0.55 0.82", "O -1.32 2.60 2.42 0.00", "O 1.21 2.26 2.28 0.00", "O -1.65 0.26 0.45 0.10", "O -0.95 2.57 -0.05 0.00", "O -0.67 0.37 -2.26 0.00", "O -1.11 -2.45 -0.06 0.00", "O 2.09 -0.31 -2.21 0.00", "O 1.42 -2.82 -2.69 0.00", "O 1.61 -2.67 -0.06 0.00", "O -1.34 -2.47 -2.68 0.00", "O 1.75 2.49 -0.29 0.01"]}, "spin_on_all_atoms_by_element": {"HSE06": {"Al": -0.01, "Hf": 0.0, "O": 1.03, "Y": 0.0, "Zr": -0.01}, "DD-PBE0": {"Al": -0.01, "Hf": 0.0, "O": 1.03, "Y": 0.0, "Zr": -0.01}, "r²SCAN": {"Al": -0.01, "Hf": -0.01, "O": 1.03, "Y": 0.0, "Zr": -0.01}, "PBEsol": {"Al": -0.01, "Hf": -0.01, "O": 1.02, "Y": 0.0, "Zr": -0.01}}, "isotopes": {"²⁷Al": {"I": "5/2", "γ/2π_MHz/T": 11.103, "Q_barn": 0.1466, "natural_abundance_percent": 100.0, "tests_on_radicals": {"with s-like spin": {"all_electron_a_in_HSE06_MHz": 640, "VASP's_error_percent": {"HSE06": -1, "r²SCAN": -5, "PBEsol": 0}}, "with pure p spin": {"all_electron_a_in_HSE06_MHz": -118, "VASP's_error_percent": {"HSE06": 4, "r²SCAN": 11, "PBEsol": -4}}, "VASP's_error_in_b_in_HSE06_percent": 0}}, "⁸⁹Y": {"I": "1/2", "γ/2π_MHz/T": -2.095, "natural_abundance_percent": 100.0, "tests_on_radicals": {"with pure d spin": "none", "with s-like spin": {"all_electron_a_in_HSE06_MHz": -782, "VASP's_error_percent": {"HSE06": 3, "r²SCAN": 4, "PBEsol": 3}}, "VASP's_error_in_b_in_HSE06_percent": 8}}, "¹⁷O": {"I": "5/2", "γ/2π_MHz/T": -5.774, "Q_barn": -0.0256, "natural_abundance_percent": 0.038, "tests_on_radicals": {"with s-like spin": {"all_electron_a_in_HSE06_MHz": -275, "VASP's_error_percent": {"HSE06": 3, "r²SCAN": 15, "PBEsol": 6}}, "with pure p spin": {"all_electron_a_in_HSE06_MHz": -58.8, "VASP's_error_percent": {"HSE06": 5, "r²SCAN": 69, "PBEsol": 19}}, "VASP's_error_in_b_in_HSE06_percent": 2}}, "⁹¹Zr": {"I": "5/2", "γ/2π_MHz/T": -3.975, "Q_barn": -0.176, "natural_abundance_percent": 11.22, "tests_on_radicals": {"with pure d spin": {"all_electron_a_in_HSE06_MHz": 241, "VASP's_error_percent": {"HSE06": 16, "r²SCAN": 58}}, "with s-like spin": {"all_electron_a_in_HSE06_MHz": -255, "VASP's_error_percent": {"HSE06": -12, "r²SCAN": -9, "PBEsol": -10}}, "VASP's_error_in_b_in_HSE06_percent": 0}}, "¹⁷⁷Hf": {"I": "7/2", "γ/2π_MHz/T": 1.728, "Q_barn": 3.37, "natural_abundance_percent": 18.6, "tests_on_radicals": {"with pure d spin": "none", "with s-like spin": {"all_electron_a_in_HSE06_MHz": 511, "VASP's_error_percent": {"HSE06": 10, "r²SCAN": 10, "PBEsol": 12}}, "VASP's_error_in_b_in_HSE06_percent": -7}}}, "about_the_shells": "No symmetry was imposed on the runs. The approximate point group has those of the crystal's operations that keep the nearby atoms within 0.07 Å (0.2 Å in a flexible network, if its bonds match), and the main spins and their couplings within 15%, in HSE06 or on a mesh if one was run. Spins and tensors are averaged over it, since the supercell and its k-point often have less symmetry than the defect. Where they split like nuclei by more than that, the group found is too low. A shell is the nuclei of one element that lie about as far from the defect's middle and whose principal values match within about 5% of the largest, by symmetry or by chance. Its values are their mean, and its place, neighbours and axis are those of one of them. Only the defect's own atoms, those with the most spin and the most strongly coupled are given, and none that lies nearly as close to the defect's image in the next cell. The values are for one frozen structure, whose spin can be gathered on fewer atoms than ESR finds. A real centre that hops or tunnels between like distortions shows their average, and one on another of the host's sites may differ.", "approximate_point_group": "C1", "shells": [{"nucleus": "²⁷Al", "count": 1, "role": "the defect's own", "place_Å": "-0.27 1.35 1.40", "from_the_nearest_atom_with_the_most_spin_Å": 1.92, "neighbours": "6 O at 1.92 to 2.01 Å", "spin_on_each_atom": {"HSE06": -0.008, "DD-PBE0": -0.008, "r²SCAN": -0.009, "PBEsol": -0.006}, "spin_in_its_sphere_in_HSE06": {"s": -0.003, "p": -0.005, "d": -0.001}, "isotropic_a_MHz": {"HSE06": -26.4, "DD-PBE0": -25.9, "r²SCAN": -25.6, "PBEsol": -23.5}, "axial_b_MHz": {"HSE06": 1.09, "DD-PBE0": 1.07, "r²SCAN": 0.88, "PBEsol": 0.82}, "principal_values_in_HSE06_MHz": [-27.6, -27.3, -24.2], "axis_of_b_in_HSE06": "-0.54 0.77 0.34", "quadrupole_coupling_eQVzz/h_MHz": {"HSE06": 3.27, "DD-PBE0": 3.29, "r²SCAN": 3.23, "PBEsol": 3.54}, "η_in_HSE06": 0.83}, {"nucleus": "⁸⁹Y", "count": 1, "role": "the defect's own", "place_Å": "0.27 -1.35 -1.40", "from_the_nearest_atom_with_the_most_spin_Å": 2.43, "neighbours": "7 O at 2.14 to 2.43 Å", "spin_on_each_atom": {"HSE06": -0.003, "DD-PBE0": -0.003, "r²SCAN": -0.003, "PBEsol": -0.003}, "spin_in_its_sphere_in_HSE06": {"p": -0.001, "d": -0.004}, "isotropic_a_MHz": {"HSE06": 1.15, "DD-PBE0": 1.0, "r²SCAN": 0.97, "PBEsol": 0.54}, "axial_b_MHz": {"HSE06": -0.5, "DD-PBE0": -0.51, "r²SCAN": -0.51, "PBEsol": -0.53}, "principal_values_in_HSE06_MHz": [1.71, 1.59, 0.16], "axis_of_b_in_HSE06": "0.00 0.50 0.87"}, {"nucleus": "¹⁷O", "count": 1, "role": "the one with the most spin in HSE06", "place_Å": "0.81 0.00 0.55", "neighbours": "1 Al at 1.92 Å, 1 Zr at 2.40 Å and 1 Y at 2.43 Å", "spin_on_each_atom": {"HSE06": 0.82, "DD-PBE0": 0.797, "r²SCAN": 0.748, "PBEsol": 0.626}, "spin_in_its_sphere_in_HSE06": {"s": 0.012, "p": 0.666}, "isotropic_a_MHz": {"HSE06": -49.4, "DD-PBE0": -45.0, "r²SCAN": -93.5, "PBEsol": -26.9}, "core's_part_of_a_in_HSE06_MHz": 106, "axial_b_MHz": {"HSE06": -124, "DD-PBE0": -121, "r²SCAN": -114, "PBEsol": -93.6}, "principal_values_in_HSE06_MHz": [-297, 74.8, 73.4], "axis_of_b_in_HSE06": "0.87 0.48 -0.13", "quadrupole_coupling_eQVzz/h_MHz": {"HSE06": -13.6, "DD-PBE0": -13.2, "r²SCAN": -12.2, "PBEsol": -9.49}, "η_in_HSE06": 0.31}, {"nucleus": "¹⁷O", "count": 1, "place_Å": "-1.65 0.26 0.45", "from_the_nearest_atom_with_the_most_spin_Å": 2.47, "neighbours": "1 Al at 2.00 Å, 1 Zr at 2.06 Å and 1 Hf at 2.17 Å", "spin_on_each_atom": {"HSE06": 0.096, "DD-PBE0": 0.106, "r²SCAN": 0.125, "PBEsol": 0.158}, "spin_in_its_sphere_in_HSE06": {"s": 0.003, "p": 0.085}, "isotropic_a_MHz": {"HSE06": -22.4, "DD-PBE0": -21.8, "r²SCAN": -28.7, "PBEsol": -18.1}, "core's_part_of_a_in_HSE06_MHz": 13.8, "axial_b_MHz": {"HSE06": -16.5, "DD-PBE0": -18.1, "r²SCAN": -20.8, "PBEsol": -24.7}, "principal_values_in_HSE06_MHz": [-55.4, -6.02, -5.61], "axis_of_b_in_HSE06": "0.95 -0.31 -0.06", "quadrupole_coupling_eQVzz/h_MHz": {"HSE06": -1.45, "DD-PBE0": -1.48, "r²SCAN": -1.56, "PBEsol": -1.91}, "η_in_HSE06": 0.6}, {"nucleus": "¹⁷O", "count": 1, "place_Å": "3.37 0.29 0.38", "from_the_nearest_atom_with_the_most_spin_Å": 2.59, "neighbours": "2 Zr at 2.02 to 2.26 Å and 1 Hf at 2.14 Å", "spin_on_each_atom": {"HSE06": 0.071, "DD-PBE0": 0.077, "r²SCAN": 0.09, "PBEsol": 0.115}, "spin_in_its_sphere_in_HSE06": {"s": 0.002, "p": 0.064}, "isotropic_a_MHz": {"HSE06": -14.5, "DD-PBE0": -13.7, "r²SCAN": -18.4, "PBEsol": -9.87}, "core's_part_of_a_in_HSE06_MHz": 10.6, "axial_b_MHz": {"HSE06": -12.6, "DD-PBE0": -13.5, "r²SCAN": -15.4, "PBEsol": -18.1}, "principal_values_in_HSE06_MHz": [-39.6, -2.04, -1.72], "axis_of_b_in_HSE06": "0.98 -0.14 -0.10", "quadrupole_coupling_eQVzz/h_MHz": {"HSE06": 1.7, "DD-PBE0": 1.69, "r²SCAN": 1.64, "PBEsol": 1.67}, "η_in_HSE06": 0.53}, {"nucleus": "⁹¹Zr", "count": 1, "place_Å": "2.65 -1.39 1.22", "from_the_nearest_atom_with_the_most_spin_Å": 2.4, "neighbours": "7 O at 2.02 to 2.40 Å", "spin_on_each_atom": {"HSE06": -0.011, "DD-PBE0": -0.01, "r²SCAN": -0.011, "PBEsol": -0.009}, "spin_in_its_sphere_in_HSE06": {"s": -0.002, "d": -0.007}, "isotropic_a_MHz": {"HSE06": 6.91, "DD-PBE0": 6.49, "r²SCAN": 6.58, "PBEsol": 6.5}, "axial_b_MHz": {"HSE06": -0.23, "DD-PBE0": -0.23, "r²SCAN": -0.25, "PBEsol": -0.26}, "principal_values_in_HSE06_MHz": [7.34, 6.94, 6.44], "quadrupole_coupling_eQVzz/h_MHz": {"HSE06": -36.2, "DD-PBE0": -35.7, "r²SCAN": -33.9, "PBEsol": -31.8}, "η_in_HSE06": 0.78}, {"nucleus": "⁹¹Zr", "count": 1, "place_Å": "5.25 1.29 1.15", "from_the_nearest_atom_with_the_most_spin_Å": 4.67, "neighbours": "7 O at 2.03 to 2.31 Å", "spin_on_each_atom": {"HSE06": 0.001, "DD-PBE0": 0.001, "r²SCAN": 0.001, "PBEsol": 0.0}, "isotropic_a_MHz": {"HSE06": -2.7, "DD-PBE0": -2.83, "r²SCAN": -2.87, "PBEsol": -2.76}, "axial_b_MHz": {"HSE06": -0.79, "DD-PBE0": -0.85, "r²SCAN": -0.96, "PBEsol": -1.17}, "principal_values_in_HSE06_MHz": [-4.28, -1.94, -1.89], "axis_of_b_in_HSE06": "0.81 0.38 0.44", "quadrupole_coupling_eQVzz/h_MHz": {"HSE06": 24.3, "DD-PBE0": 24.4, "r²SCAN": 24.2, "PBEsol": 24.7}, "η_in_HSE06": 0.84}, {"nucleus": "¹⁷⁷Hf", "count": 1, "place_Å": "2.96 1.33 -1.44", "from_the_nearest_atom_with_the_most_spin_Å": 3.22, "neighbours": "7 O at 2.01 to 2.29 Å", "spin_on_each_atom": {"HSE06": -0.003, "DD-PBE0": -0.003, "r²SCAN": -0.003, "PBEsol": -0.002}, "spin_in_its_sphere_in_HSE06": {"d": -0.002}, "isotropic_a_MHz": {"HSE06": -2.25, "DD-PBE0": -2.15, "r²SCAN": -2.37, "PBEsol": -2.4}, "axial_b_MHz": {"HSE06": 0.04, "DD-PBE0": 0.05, "r²SCAN": 0.07, "PBEsol": 0.16}, "principal_values_in_HSE06_MHz": [-2.31, -2.28, -2.17]}], "agreement_between_methods": {"about": "Each is against HSE06. The overlap is 1 − Σ|s − s′|/Σ(|s| + |s′|) over all atoms, and is 1 where their spins are the same. The counts and the mean are over the shells above that have a principal value of 5 MHz or more in HSE06, and the mean is of the changes' sizes, in the principal value whose axis lies nearest to that of HSE06's largest. DD-PBE0 has nearly HSE06's share of exact exchange in this host, so their agreement is little test.", "DD-PBE0": {"overlap_of_the_atoms'_spins": 0.98, "shells_with_the_same_sign_of_a": "5 of 5", "same_strongest_shell": true, "mean_change_in_the_largest_principal_value_percent": 4}, "r²SCAN": {"overlap_of_the_atoms'_spins": 0.93, "shells_with_the_same_sign_of_a": "5 of 5", "same_strongest_shell": true, "mean_change_in_the_largest_principal_value_percent": 13}, "PBEsol": {"overlap_of_the_atoms'_spins": 0.81, "shells_with_the_same_sign_of_a": "5 of 5", "same_strongest_shell": true, "mean_change_in_the_largest_principal_value_percent": 17}}, "host_crystal": {"space_group": "Pc", "primitive_cell_Å": ["0.0000 5.0511 0.0000", "-0.0077 0.0000 5.0781", "5.2654 0.0000 -0.0080"], "supercell_matrix": [[-2, 1, -1], [1, -2, -1], [-1, -2, 1]], "nearest_image_Å": 12.5}, "run_times": ["a rough start in PBEsol or PBEsol+U, an HSE06 relaxation, and the couplings in HSE06 and then in the three other methods, in VASP (144 atoms): 11,086 s on 16 vCPUs (AMD EPYC)."]}